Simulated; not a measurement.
{"formula": "PoO2", "space_group": "Fm-3m", "property": "point defect", "of": {"defect": "Ta on Po's site"}, "method": {"name": "HSE06 supercell at one k-point, with the atoms held where r²SCAN left them after a search in PBEsol, and corrected for its size", "program": "VASP 6.6.1, with our DFT code for the band gap and the permittivities, and pydefect 0.10.1 for the correction", "known_error": "Twenty donors' levels were 0.13 eV from measured ones on average, but the eight deeper than 0.1 eV were 0.3 off and the worst 1.2."}, "notes": ["Only the nearest neighbours are listed, so longer bonds may be left out.", "A shallow level's depth isn't the hybrid's own, since the model takes its mass and permittivity from the study in r²SCAN. In such a compound of Po, HSE06's gap may be too wide as well as too narrow, and the levels' depths err with it.", "The remaining notes are on the crystal's structure and ground state.", "A real form can lie above another if it is made at high pressure or temperature. DFT can also misrank two forms, as r²SCAN puts rutile above anatase, and hcp Co above bcc.", "Nearly all the compounds of Po from which the hull is built are copies of like elements' compounds, so a missing competing phase is likelier than usual.", "Without spin–orbit coupling, the gap in r²SCAN of a compound of Pb, Bi or Po can be far wider than the real one, as it is in PbTe and Bi₂Te₃.", "With spin–orbit coupling a gap in r²SCAN is usually too narrow, so it needn't be nearer the real one than the gap without."], "caution": "Some of these results are doubtful; see the notes after them.", "values": {"host_band_gap_eV": 2.58, "stable_charges": [1, 0], "transition_levels": [{"charges": "+1/0", "above_valence_band_eV": 2.58, "below_conduction_band_eV": 0.0, "kind": "shallow donor"}]}, "structure": {"cell": {"a": 5.453}, "sites": [["Po", "4a", 0, 0, 0], ["O", "8c", 0.25, 0.25, 0.25]], "relaxed_in": "r²SCAN", "starting_structure": "a measured one from the Crystallography Open Database"}, "ground_state": {"method": "r²SCAN", "program": "our DFT code", "energy_above_hull_meV_per_atom": 73, "magnetic_order": "none"}, "notes_on_the_results": {"notes": ["Charges from +1 to −1 were calculated, in a supercell of 60 atoms whose images lie 10.2 Å apart. There, at one mean-value k-point, away from Γ, VASP relaxed ten defect structures with PBEsol, and then, with r²SCAN, the best at each charge that the defect held. A relaxation stops, often at its first step in the second functional, once it is predicted to gain under 4 meV more in the first or 8 meV in the second, and that gain is counted. One that runs out of steps may have up to 50 meV left. The size correction (after Kumagai and Oba) uses a static permittivity of over 200.", "VASP then ran HSE06 on two of the defect's structures and on the perfect cell, with the atoms held. Those are the states that were stable in r²SCAN or might become so, with any other spin that lay lowest in PBEsol but that neither of the two could hold, and the hybrid hasn't tested any other charge. The valence-band top is the perfect cell's highest level, moved by r²SCAN's step from its k-point to the true top, and the gap of 2.6 eV is HSE06's by our DFT code. These values leave out spin–orbit coupling, which narrows the ground state's gap by 0.62 eV.", "As the Fermi level rises through the gap, the defect's charge goes from +1 to 0. (+1/0) is shallow: no deeper state of its electron was found, and a hydrogen-like model with a calculated band mass of 0.32 free-electron masses binds it by under 0.01 eV. No negative state was found to be stable in the gap.", "Counting from the valence-band top, the study from r²SCAN's energies, in the same gap, has (+1/0) shallow, under 0.01 eV from the conduction-band bottom by a hydrogen-like model.", "At a charge of +1, it has 7 O at 2.03 to 2.11 Å, where Po had 8 O at 2.36 Å (of which 1 O is now 3.54 Å away), and one O atom has moved 1.0 Å away from the defect's site.", "In HSE06 some of the charge is in a band at a charge of 0, so that state is left out.", "Where Ta has a partly filled d or f shell, its levels are less sure, since its structures and spins come from semilocal functionals, and a hybrid too can misplace such a shell. At a charge of −1 the extra electrons spread widely from each of the search's usual starting structures that settled in PBEsol, whose conduction band lies too low. So three distorted starting structures were relaxed again at a k-point where that band lies 0.81 eV higher. None gave a settled structure with those electrons localised in the gap. A DX centre isn't ruled out.", "These further numbers aren't settled. A state at a charge of 0 isn't counted, since some of the charge is in a band. If it is counted, then by HSE06's own states, at +1 and 0, (+1/0) lies 1.24 eV inside the conduction band. The energy of so spread an electron depends on the cell. At its one k-point, the perfect crystal's lowest empty level lies 0.23 eV above the conduction-band bottom, and the electron gains up to 0.16 eV by exchange with itself.", "The remaining notes are on the crystal's structure and ground state.", "Its volume ends 9% smaller than in the measured structure from which it began, which is beyond the usual error.", "The crystal lies 73 meV per atom above another structure of this formula, one built by analogy with a form of TeO₂, in space group Pbca."]}, "run_times": {"this_property": ["Our DFT code, r²SCAN single point (3 atoms, 6×6×6 k-mesh): 2 s on 4 vCPUs (AMD EPYC).", "Our DFT code, HSE06 single point with band energies (3 atoms, 6×6×6 k-mesh, bands at 2 k-points): 9 s on 16 vCPUs (AMD EPYC).", "Our DFT code, r²SCAN single point with band energies (3 atoms, 432 k-points, bands at 4 k-points): 2 s on 4 vCPUs (AMD EPYC).", "Our DFT code, r²SCAN DFPT Γ-point phonons, permittivity and Born charges with their ground state (3 atoms, 6×6×6 k-mesh, 6×6×6 k-mesh for the field's response in a reduced basis, 10×10×10 k-mesh for the sum of the electric susceptibility): 22 s on 4 vCPUs (Intel Xeon 6975P-C).", "Our DFT code, r²SCAN DFPT Γ-point phonons with their ground state (3 atoms, 1,024 k-points): 1.9 min on 4 vCPUs (AMD EPYC 7R43).", "pydefect, finite-size charge corrections, 9 runs: 2 to 3 s each on 4 vCPUs (AMD EPYC), summing to 21 s.", "Its runs, timed or not, include those on the perfect crystal, and the semilocal search for the defect's structures."]}}